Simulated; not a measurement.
{"formula": "CuMgCoO4", "space_group": "Imma", "property": "relaxed structure and formation energy", "method": {"name": "r²SCAN+U (U = 2.3 eV on Co)", "program": "dft", "known_error": "On oxides and halides with a U in our tests, it missed measured formation enthalpies by 0.03 eV per atom and volumes by 1% on average. Its competing phases and elements may have used any of our builds. Put on one zero, their energies agreed within 0.13 meV per atom in nine of ten, but about one magnetic run in fifty ended in another state."}, "notes": ["A learned potential took the relaxation's first steps, and DFT finished it. No distortion of lower symmetry was looked for, except any that an order of spins or orbitals brings, so the crystal may be unstable against one.", "The hull is built from a list of measured and predicted phases of these elements, in the same method. Most of those were relaxed by a learned potential and then loosely by DFT, which in a few left the potential's cell as it was.", "The energies of the metals with a U, and of O₂, F₂ and Cl₂, each have a shift that is fitted to measured formation enthalpies.", "A label such as O1 counts that element's sites, in the structure's order.", "The formation energy is relative to fcc Cu, hcp Mg, Co's fitted energy and O₂'s fitted energy.", "Our list of phases has no other structure of this formula, so none was compared.", "r²SCAN binds monovalent Cu in oxides too weakly against divalent Cu and the metal, by about 0.1 eV for each Cu atom in our test against measurement. So it makes Cu₂O unstable against CuO and Cu, though the real one is stable.", "Its gap is called direct or indirect in the zone of the magnetic cell, which is twice as large as the crystal's primitive cell and folds its bands.", "r²SCAN+U can choose the wrong magnetic order, or give one to a crystal that really has none."], "caution": "Some of these results are doubtful; see the notes after them.", "values": {"formation_energy_eV_per_atom": -1.568, "energy_above_hull_meV_per_atom": 8, "band_gap_eV": 0.86, "gap_is_direct": false, "least_direct_gap_eV": 0.96, "density_g_per_cm3": 5.1, "volume_Å3_per_atom": 9.8, "magnetic_order": "antiferromagnetic", "kind_of_order_is_decided_in_this_method": true, "net_moment_μB_per_formula_unit": 0.0, "dimensions_of_bonding": 3, "is_polar": false, "nearest_neighbours_Å": {"Co–O": 1.91, "Mg–O": 1.94, "Cu–O": 1.97}, "neighbours": {"Cu": "6 O (4 at 1.97 and 2 at 1.99 Å) [CuO₆ octahedron, angles 82 to 98°]", "Mg": "4 O (2 at 1.94 and 2 at 1.96 Å) [MgO₄ tetrahedron]", "Co": "6 O (2 at 1.91 and 4 at 1.93 Å) [CoO₆ octahedron, angles 83 to 97°]", "O1": "2 Co at 1.93 Å, 1 Mg at 1.96 Å and 1 Cu at 1.99 Å", "O2": "1 Co at 1.91 Å, 1 Mg at 1.94 Å and 2 Cu at 1.97 Å"}, "shortest_distances_of_other_pairs_Å": {"Co–Co": 2.88, "Cu–Co": 2.9, "Cu–Cu": 2.9, "Cu–Mg": 3.38, "Mg–Co": 3.39, "Mg–Mg": 3.54}, "lowest_mixture_of_other_formulas": [{"formula": "MgCo2O4", "space_group": "Fd-3m", "share_of_atoms": 0.455, "formation_energy_eV_per_atom": -1.78, "structure_is_from": "the Materials Project"}, {"formula": "Cu3O4", "space_group": "P2_1/c", "share_of_atoms": 0.333, "formation_energy_eV_per_atom": -0.753, "structure_is_by_analogy": true}, {"formula": "Mg6CoO8", "space_group": "Fm-3m", "share_of_atoms": 0.195, "formation_energy_eV_per_atom": -2.65, "structure_is_by_analogy": true}, {"formula": "O2", "share_of_atoms": 0.017}], "energy_above_that_mixture_meV_per_atom": 8}, "structure": {"cell": {"a": 5.76, "b": 5.805, "c": 8.208}, "sites": [["Cu", "4a", 0, 0, 0], ["Mg", "4e", 0, 0.25, 0.6238], ["Co", "4c", 0.25, 0.25, 0.25], ["O", "8h", 0, 0.0302, 0.2419], ["O", "8i", 0.2303, 0.25, 0.0181]], "relaxed_in": "r²SCAN+U (U = 2.3 eV on Co)", "before_relaxation": {"source": "a calculated one from the Alexandria database", "space_group": "Imma", "cell": {"a": 5.81, "b": 5.853, "c": 8.385}, "sites": [["Cu", "4a", 0, 0, 0], ["Mg", "4e", 0, 0.25, 0.6213], ["Co", "4c", 0.25, 0.25, 0.25], ["O", "8h", 0, 0.0304, 0.2444], ["O", "8i", 0.2307, 0.25, 0.0215]]}}, "notes_on_the_results": {"notes": ["Through its 6 O, Cu shares edges with 2 Cu and 4 Co, and corners with 6 Mg. Through its 4 O, Mg shares corners with 6 Cu and 6 Co. Through its 6 O, Co shares edges with 4 Cu and 2 Co, and corners with 6 Mg.", "Occupations of the d shells' natural orbitals, out of 1 for each spin, with U = 2.3 eV on Co: Co, 0.99 × 3, 0.33, 0.32 in both spins.", "The crystal has moments on Cu, which has no U, and in our tests on such compounds the gap in r²SCAN+U was typically a third of HSE06's."]}, "run_times": {"relaxation_and_ground_state": ["The learned potential PET-OMat, first guess at the structure, which DFT may not use (14 atoms): 8 s on 4 vCPUs (Intel Xeon).", "r²SCAN+U single point, 17 runs: from 14 s (14 atoms, 108 k-points, light settings) to 41 s (28 atoms, 54 k-points, spin-polarised, light settings) on 4 vCPUs (AMD EPYC), summing to 6.6 min.", "r²SCAN+U single point, 10 runs (spin-polarised): from 16 s to 50 s (both of those: 28 atoms, 64 k-points, light settings) on 16 vCPUs (AMD EPYC), summing to 4.7 min.", "r²SCAN+U search for the lowest filling of the orbitals, 2 runs (14 atoms, 16 k-points, spin-polarised, light settings): 2.9 to 7.3 min each on 4 vCPUs (AMD EPYC).", "r²SCAN+U relaxation, 2 runs (spin-polarised): 15 s (14 atoms, 5×5×5 k-mesh, 6 steps) and 46 s (28 atoms, 150 k-points, 5 steps) on 16 vCPUs (AMD EPYC).", "r²SCAN+U single point with band energies, 3 runs (28 atoms, 150 k-points, spin-polarised): from 31 s (bands at 30 k-points) to 48 s (bands at 115 k-points) on 16 vCPUs (AMD EPYC), summing to 1.9 min.", "Together these used 3.2 vCPU-hours."]}}